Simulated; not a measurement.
{"material": "amorphous Sn₆₉In₂₂Ga₉ oxide", "nominal_atomic_percent": {"Ga": 3.16, "In": 7.73, "O": 64.85, "Sn": 24.25}, "how_its_cells_were_made": "The learned potential PET-MAD-S 1.6 cooled 6 melts of about 99 atoms (starting temperature 3400 to 3800 K) at 75 to 83 K/ps, with its pressure corrected to DFT's, to 45% of their starting temperature, and then to 300 K in a few ps. VASP, in r²SCAN+rVV10 without spin, then relaxed each glass's atoms and volume at 0 K. Springs kept the hot anions from pairing. So fast a quench leaves more disorder than a real glass has, and the composition may really crystallise or unmix.", "cells": 5, "density": {"method": "The volume that VASP's r²SCAN+rVV10 gave after the learned potential's quench.", "known_error": "It was 4% from the measured density (root mean square) in 45 oxide glasses and dense films.", "g_per_cm3": 6.58}, "thermal_conductivity": {"method": "Calculated by the harmonic theory of Allen and Feldman, in r²SCAN+rVV10 without spin, by our plane-wave PAW DFT code. That relaxed each cell's atoms again at its volume, to 0.003 eV/Å, and found its force constants by perturbation theory, at 500 eV and Γ. They were interpolated to 4×4×4 wavevectors, with the long-ranged forces of the Born charges. A mode's diffusivity sums its couplings to the others by the heat flux, and we gave that sum's delta function a Gaussian's standard deviation of 1 to 1.1 meV, which is four spacings of the lower half of the modes. The modes have Bose–Einstein statistics, and the structure is frozen at every temperature. Anharmonicity, the long free paths of sound waves, any electrons' heat and a film's interfaces are left out.", "known_error": "It usually reads low, and it failed its check on films. For about 55 bulk oxide glasses at room temperature, it gave a median 0.8 of the measured value, and 0.65 to 1.1 for eight in ten. About a quarter of those were measured as diffusivities, which we multiplied by our own heat capacities. For 19 oxide and nitride films the median was 0.8 too, but that range was 0.5 to 1.6, and it predicted the changes between one laboratory's films no better than assuming none. In–Zn and In–Ga–Zn oxides read 0.45 to 0.75, and no oxide of Hf or Zr could be checked. Other temperatures are nearly unchecked, and the cold values can be much lower still, as Si₃N₄'s was at 100 K.", "numerical_tests": "In tests on three to fourteen oxide cells each, other k-points, a higher cutoff or HSE06 moved the value at 300 K by under 2%. Twice the atoms moved Al₂O₃'s by 2%, and SiO₂'s by −1 ± 8%. VASP's force constants, with our own sum, agreed within 3% in two cells.", "at_300_k_w_per_m_k": 0.833, "its_standard_error_over_the_cells": 0.009, "by_cell_at_300_k_w_per_m_k": {"1": 0.848, "2": 0.849, "3": 0.84, "4": 0.798, "5": 0.832}, "thermal_diffusivity_at_300_k_mm2_per_s": 0.336, "by_temperature_w_per_m_k": {"100 K": 0.45, "150 K": 0.601, "200 K": 0.707, "250 K": 0.781, "300 K": 0.833, "400 K": 0.898, "500 K": 0.933, "600 K": 0.954}}, "minimum_thermal_conductivity": {"method": "Cahill and Pohl's formula, for comparison, with the speeds of sound from Voigt's averages of VASP's r²SCAN+rVV10 elastic constants. For those a learned potential proposed how the ions follow a strain.", "known_error": "For about 75 oxides and nitrides, the value at 300 K was a median 1.0 times the measured one, and 0.7 to 1.6 for eight in ten. Such cells' Young's moduli average about a fifth under the measured ones, so the speeds are probably a tenth low.", "longitudinal_and_transverse_speeds_km_per_s": [5.3, 2.73], "at_300_k_w_per_m_k": 0.97, "at_high_temperature_w_per_m_k": 1.1}, "thermodynamics": {"method": "Our harmonic sums over the same r²SCAN+rVV10 modes of our DFT code, at constant volume.", "known_error": "They weren't checked against measurements. They leave out anharmonicity, expansion, the glass transition and the configurational entropy.", "heat_capacity_j_per_g_k": {"100 K": 0.159, "150 K": 0.237, "200 K": 0.297, "250 K": 0.343, "300 K": 0.376, "400 K": 0.419, "500 K": 0.443, "600 K": 0.458}, "vibrational_entropy_at_300_k_j_per_k_and_mole_of_atoms": 20.1, "zero_point_energy_mev_per_atom": 67.5}, "vibrations": {"method": "Our sums over the same harmonic r²SCAN+rVV10 modes and Allen–Feldman diffusivities of our DFT code, with the cells pooled. A participation ratio is 1 where all atoms share a mode's energy equally.", "known_error": "They weren't checked against measurements. In four cells of various glasses, VASP's wavenumbers agreed within about 5 cm⁻¹ (root mean square). So small a cell describes the lowest band poorly, and overstates a localised mode's participation ratio.", "columns": ["per cent of the modes", "their mean diffusivity in mm²/s", "per cent of the conductivity at 300 K", "their mean participation ratio at Γ", "per cent of the infrared intensity at Γ, by the Born charges of every cell"], "by_wavenumber_per_cm": {"0 to 50": [1.5, 0.905, 5.4, 0.18, 0.2], "50 to 100": [7.5, 0.523, 15.3, 0.26, 1.0], "100 to 150": [10.3, 0.451, 17.6, 0.31, 1.7], "150 to 200": [9.5, 0.416, 14.7, 0.38, 3.8], "200 to 250": [9.5, 0.336, 11.4, 0.41, 7.9], "250 to 300": [8.4, 0.271, 7.7, 0.39, 8.2], "300 to 350": [6.1, 0.222, 4.4, 0.33, 9.2], "350 to 400": [5.4, 0.21, 3.4, 0.27, 8.4], "400 to 450": [5.7, 0.232, 3.7, 0.26, 10.6], "450 to 500": [6.2, 0.256, 4.1, 0.28, 11.4], "500 to 550": [6.3, 0.259, 3.9, 0.27, 11.9], "550 to 600": [5.7, 0.255, 3.1, 0.25, 9.5], "600 to 650": [5.3, 0.237, 2.4, 0.24, 6.7], "650 to 700": [5.0, 0.204, 1.8, 0.2, 4.3], "700 to 750": [4.0, 0.131, 0.8, 0.12, 2.7], "750 to 800": [2.9, 0.057, 0.2, 0.07, 1.7], "800 to 850": [0.5, 0.023, 0.0, 0.03, 0.5], "850 to 900": [0.1, 0.01, 0.0, 0.01, 0.2]}}, "dielectric_response": {"method": "Perturbation theory in r²SCAN+rVV10 by our DFT code, on a shifted 2×2×2 mesh, with the ions' part from the harmonic modes at Γ. One soft mode can dominate that part in a cell, so these are medians over every cell.", "known_error": "These weren't themselves checked against measurements. In 356 oxide cells both constants were a median 2% above those of a method in VASP, whose static constant erred by about 25% against measured oxides. That one was 1.6 to 1.8 times too high for five of nine films with much La or Zr, and only 0.4 to 0.6 of the four highest measured constants, those of Nb₂O₅, SrTa₂O₆, LaLuO₃ and a bismuth borate.", "electronic_dielectric_constant": 4.34, "static_dielectric_constant": 15.2, "mean_born_charges_e": {"Ga": 3.08, "In": 3.36, "O": -2.1, "Sn": 4.11}}, "notes_on_the_results": {"remarks": ["One melt gave no relaxation. The relaxation stalled."]}, "run_times": ["r²SCAN+rVV10 relaxation, perturbation theory with a field and Allen–Feldman sums in our DFT code, 5 runs (97 to 102 atoms): 545 to 778 s each on 16 vCPUs (AMD EPYC)."]}